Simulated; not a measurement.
{"material": "amorphous SiO₂/largely crystalline HfO₂ with an oxide layer of 50% La and 50% Na", "family": "dipole layers between amorphous silica and largely crystalline hafnia", "design": {"dopant": "Na", "codopant": "La", "share": 50}, "added_cations_1e14_per_cm2": {"La": 3.63, "Na": 3.63}, "method": "Learned potentials made this structure. NEP89 quenched the two films, and PET-MAD relaxed them, and then, with every mass set to 25 u, melted the middle of the stack at 5000 K, held it at 3200 K for 4.5 ps, cooled it to 1400 K in 9 ps and then to 100 K, and relaxed it. r²SCAN at 500 eV (PAW, Γ point, dipole correction) then relaxed it for up to 12 steps, towards 0.12 eV/Å. Atoms tagged 0 stayed where the potentials put them, and those tagged 2 moved as one body. The undoped stacks' and crystalline oxides' values were calculated beforehand in the DFT code, with the same PAW files. A threshold shift is the vacuum step of a blank, which is the same stack with a layer of HfO₂, less this stack's.", "check_against_measurements": "This method missed its check: for six elements, differences between mean shifts were 0.32 V off, where 0.25 was allowed and predicting no change gives 0.44. That supports a large change's direction, and not its size. The other quantities are unchecked. No measured shift was compared for Na.", "limits": "There is no silicon channel, gate metal or fixed charge, and the layer was put at the interface by hand. The potentials have no explicit long-range electrostatics. PET-MAD's energies favour large dipoles more than r²SCAN's do, so it probably exaggerates differences between layers. The slab's free faces can set its gap. The melt's height is fixed by an assumed volume for each oxide, which the added thickness mostly repeats.", "note": "This is one small glass. Its step scatters from glass to glass by 0.6 to 1.2 V, depending on the layer, so only the mean of many is a prediction. A state's shares are as the DFT code divides it among the atoms, and another division would give other shares.", "zero_of_the_shifts": "The blank only adds HfO₂ to HfO₂, which should shift nothing, yet its vacuum step lies 0.26 ± 0.05 V from that of the stack with no layer, for an unknown cause. So the zero of these shifts is unsure by about that much, and those from the blank were mostly more negative than the measured ones.", "threshold_shift_of_all_cells_V": {"mean": -1.167, "standard_error": 0.083, "cells": 125, "mean_from_the_stack_with_no_layer": -0.897}, "r2SCAN": {"vacuum_step_hafnia_less_silica_eV": -0.779, "slab_gap_eV": 4.197, "highest_filled_state_shares": {"O": 0.93, "Si": 0.0, "Hf": 0.03, "Na": 0.0, "La": 0.03}, "lowest_empty_state_shares": {"O": 0.42, "Si": 0.0, "Hf": 0.5, "Na": 0.0, "La": 0.08}, "threshold_shift_V": -1.05, "largest_force_left_eV_per_angstrom": 0.082, "dopants": {"La": {"effective_coordination_number": 5.17, "oxygen_bond_angstrom": 2.409, "share_of_its_oxygens_on_Si": 0.35, "share_of_its_oxygens_on_Hf": 0.75}, "Na": {"effective_coordination_number": 4.17, "oxygen_bond_angstrom": 2.363, "share_of_its_oxygens_on_Si": 0.65, "share_of_its_oxygens_on_Hf": 0.47}}, "Si_O_Si_bridges": 41, "oxygens_on_one_Si": 13, "O_O_bonds": 0}, "structure_from_the_learned_potentials": {"cell_angstrom": [10.5, 10.5, 29.0], "elements": "O O Si O O Si O O O O Si Si O Si O O Si Si Si O Si O O O Si Si O O O O Si Si O O O O Si O O O O O Si O Si Si O Si O O O O Si O O O O O O O O Si O Si Si Si O O Si O O O O O Hf O O O O O O Hf Hf Hf Hf O Hf Hf O O O O O O O Hf O Hf O O O O O O Hf O Hf Hf O O Hf O Hf O O O O O Hf Hf Hf O O Hf O O O Hf O O O Hf Hf O O Hf O O O O Hf Hf O O Na O La O O O O O La La O O La Na Na Na", "tags": "1001110011011110011100101001010001101000000101000011000101100111111101012112212121111221111122222121122112221122212211111111222211122122121122221111111111111111", "positions_angstrom": [[0.242, 7.459, 16.521], [4.109, 6.675, 7.499], [1.584, 4.051, 8.022], [0.385, 9.653, 10.013], [6.838, 6.483, 11.187], [1.388, 4.069, 11.241], [2.352, 7.379, 5.745], [8.678, 5.124, 7.639], [5.391, 1.554, 10.358], [8.641, 3.739, 9.694], [1.629, 8.667, 6.466], [1.728, 8.187, 16.554], [0.096, 6.922, 9.783], [0.659, 8.258, 9.329], [9.3, 9.873, 12.275], [1.655, 8.47, 8.092], [7.398, 9.168, 8.555], [2.308, 1.319, 11.606], [10.116, 0.071, 11.129], [5.497, 2.348, 13.034], [3.836, 0.393, 6.324], [2.869, 3.189, 7.554], [4.179, 6.096, 10.799], [0.127, 3.354, 7.858], [5.577, 1.5, 14.473], [7.943, 5.652, 6.275], [7.91, 9.407, 5.455], [0.816, 0.844, 11.956], [6.96, 10.434, 7.635], [9.194, 10.024, 15.431], [5.672, 6.67, 7.918], [6.789, 10.482, 6.014], [5.194, 10.15, 5.774], [2.343, 2.919, 12.012], [1.812, 5.476, 11.903], [5.534, 3.272, 6.68], [3.852, 9.287, 11.76], [0.074, 8.82, 5.978], [6.182, 8.06, 8.614], [6.534, 6.389, 6.587], [7.602, 4.289, 5.402], [2.514, 9.981, 6.072], [3.943, 3.288, 6.324], [2.746, 1.318, 10.047], [9.007, 8.393, 6.181], [3.152, 6.447, 12.026], [3.984, 0.674, 7.929], [2.973, 6.073, 6.493], [8.116, 2.613, 7.305], [3.692, 1.853, 5.57], [3.218, 0.197, 12.332], [1.686, 4.15, 9.658], [9.042, 3.619, 8.153], [3.614, 4.779, 5.67], [7.008, 1.477, 5.37], [6.742, 0.398, 14.422], [8.846, 6.849, 5.628], [4.03, 1.15, 14.692], [2.862, 7.206, 17.262], [8.65, 8.45, 7.779], [5.913, 5.393, 8.886], [4.182, 0.699, 9.564], [9.507, 1.342, 10.296], [9.072, 2.764, 10.915], [6.071, 2.543, 11.515], [5.698, 5.558, 10.553], [1.736, 9.553, 17.5], [5.687, 4.036, 11.101], [7.038, 2.917, 6.139], [7.794, 9.457, 10.052], [1.665, 5.462, 7.244], [7.704, 2.483, 11.734], [0.432, 5.983, 23.624], [2.24, 8.833, 15.16], [2.666, 3.918, 19.476], [8.072, 7.724, 21.615], [5.352, 0.729, 21.81], [9.521, 9.64, 20.013], [8.116, 2.472, 23.57], [9.264, 6.027, 20.032], [0.426, 2.483, 23.629], [7.878, 0.882, 16.168], [3.064, 7.616, 19.292], [10.419, 6.38, 18.352], [5.318, 5.608, 18.151], [0.425, 9.485, 23.631], [6.824, 4.223, 23.197], [7.471, 7.674, 19.598], [3.877, 4.112, 17.777], [3.805, 9.432, 19.763], [5.072, 8.852, 12.698], [6.691, 5.833, 19.721], [8.072, 4.221, 21.612], [8.116, 9.469, 23.576], [5.351, 4.228, 21.807], [1.574, 7.734, 23.201], [0.102, 0.731, 21.813], [2.899, 0.168, 15.989], [2.822, 7.74, 21.615], [5.972, 2.349, 15.856], [8.931, 2.505, 19.961], [8.072, 0.72, 21.617], [5.351, 7.732, 21.809], [6.536, 3.873, 18.241], [5.062, 2.449, 17.966], [0.099, 7.733, 21.815], [4.236, 2.479, 22.096], [6.822, 7.724, 23.2], [7.487, 7.682, 14.554], [6.581, 1.078, 18.197], [1.572, 0.733, 23.205], [8.121, 5.968, 23.57], [9.487, 2.478, 22.099], [4.289, 2.626, 19.893], [5.675, 2.477, 23.624], [2.868, 9.485, 23.575], [2.764, 8.041, 11.732], [4.557, 9.327, 16.381], [8.122, 4.33, 19.442], [8.55, 8.328, 16.069], [5.372, 9.743, 18.133], [8.581, 7.444, 17.973], [5.807, 5.906, 16.323], [8.214, 0.579, 19.476], [2.823, 4.231, 21.611], [2.873, 5.984, 23.565], [2.87, 2.486, 23.573], [9.489, 5.977, 22.098], [8.906, 2.457, 15.625], [1.474, 1.514, 15.812], [1.126, 7.659, 19.345], [9.485, 9.48, 22.102], [6.821, 0.724, 23.202], [6.795, 9.552, 19.74], [5.679, 5.977, 23.621], [4.24, 5.98, 22.093], [9.188, 4.695, 17.791], [0.101, 4.228, 21.813], [1.519, 2.309, 19.181], [3.83, 5.835, 19.854], [1.577, 4.231, 23.2], [4.235, 9.481, 22.1], [5.674, 9.476, 23.628], [2.822, 0.738, 21.618], [8.563, 6.184, 9.753], [3.797, 6.149, 13.461], [4.983, 7.588, 14.963], [3.894, 0.842, 17.716], [4.279, 9.694, 10.209], [5.433, 7.675, 18.564], [10.335, 3.583, 11.582], [9.276, 0.901, 17.828], [7.365, 8.641, 12.249], [1.435, 0.099, 19.55], [1.27, 4.915, 18.444], [7.14, 9.42, 16.959], [0.123, 2.782, 17.146], [7.432, 4.232, 15.93], [10.466, 0.758, 14.151], [3.644, 3.798, 13.804]]}, "structure_after_r2SCAN": {"cell_angstrom": [10.5, 10.5, 29.0], "elements": "O O Si O O Si O O O O Si Si O Si O O Si Si Si O Si O O O Si Si O O O O Si Si O O O O Si O O O O O Si O Si Si O Si O O O O Si O O O O O O O O Si O Si Si Si O O Si O O O O O Hf O O O O O O Hf Hf Hf Hf O Hf Hf O O O O O O O Hf O Hf O O O O O O Hf O Hf Hf O O Hf O Hf O O O O O Hf Hf Hf O O Hf O O O Hf O O O Hf Hf O O Hf O O O O Hf Hf O O Na O La O O O O O La La O O La Na Na Na", "tags": "1001110011011110011100101001010001101000000101000011000101100111111101012112212121111221111122222121122112221122212211111111222211122122121122221111111111111111", "positions_angstrom": [[0.004, 7.213, 16.23], [4.109, 6.675, 7.499], [1.584, 4.051, 8.022], [0.32, 9.626, 9.952], [6.736, 6.496, 11.186], [1.324, 4.016, 11.222], [2.352, 7.379, 5.745], [8.678, 5.124, 7.639], [5.386, 1.533, 10.278], [8.608, 3.741, 9.683], [1.629, 8.667, 6.466], [1.498, 7.932, 16.242], [0.088, 6.872, 9.73], [0.665, 8.221, 9.328], [9.26, 9.869, 12.228], [1.655, 8.47, 8.092], [7.398, 9.168, 8.555], [2.24, 1.287, 11.564], [10.033, 0.05, 11.043], [5.359, 2.267, 12.914], [3.836, 0.393, 6.324], [2.869, 3.189, 7.554], [4.079, 6.032, 10.688], [0.127, 3.354, 7.858], [5.357, 1.308, 14.271], [7.943, 5.652, 6.275], [7.91, 9.407, 5.455], [0.728, 0.856, 11.847], [6.96, 10.434, 7.635], [8.939, 9.773, 15.14], [5.672, 6.67, 7.918], [6.789, 10.482, 6.014], [5.194, 10.15, 5.774], [2.285, 2.884, 12.001], [1.679, 5.455, 11.838], [5.534, 3.272, 6.68], [3.734, 9.204, 11.651], [0.074, 8.82, 5.978], [6.182, 8.06, 8.614], [6.534, 6.389, 6.587], [7.602, 4.289, 5.402], [2.514, 9.981, 6.072], [3.943, 3.288, 6.324], [2.73, 1.326, 10.022], [9.007, 8.393, 6.181], [3.032, 6.398, 11.892], [3.984, 0.674, 7.929], [2.973, 6.073, 6.493], [8.116, 2.613, 7.305], [3.692, 1.853, 5.57], [3.087, 0.09, 12.246], [1.674, 4.109, 9.652], [9.042, 3.619, 8.153], [3.614, 4.779, 5.67], [7.008, 1.477, 5.37], [6.478, 0.16, 14.131], [8.846, 6.849, 5.628], [3.799, 1.055, 14.513], [2.617, 6.935, 16.938], [8.65, 8.45, 7.779], [5.913, 5.393, 8.886], [4.152, 0.686, 9.546], [9.419, 1.325, 10.216], [9.012, 2.733, 10.885], [6.011, 2.525, 11.445], [5.631, 5.55, 10.534], [1.513, 9.272, 17.216], [5.637, 4.027, 11.08], [7.038, 2.917, 6.139], [7.802, 9.468, 10.042], [1.665, 5.462, 7.244], [7.638, 2.462, 11.698], [0.15, 5.686, 23.328], [1.97, 8.624, 14.858], [2.404, 3.638, 19.187], [7.79, 7.427, 21.32], [5.07, 0.431, 21.515], [9.218, 9.323, 19.718], [7.834, 2.175, 23.274], [9.044, 5.723, 19.739], [0.144, 2.186, 23.334], [7.641, 0.615, 15.918], [2.808, 7.322, 18.982], [10.174, 6.095, 18.058], [5.076, 5.3, 17.883], [0.143, 9.188, 23.335], [6.542, 3.926, 22.901], [7.22, 7.412, 19.306], [3.621, 3.816, 17.49], [3.532, 9.131, 19.471], [4.92, 8.709, 12.588], [6.46, 5.57, 19.423], [7.79, 3.924, 21.316], [7.834, 9.172, 23.28], [5.069, 3.931, 21.511], [1.292, 7.437, 22.906], [-0.18, 0.434, 21.518], [2.652, -0.063, 15.709], [2.54, 7.442, 21.319], [5.811, 2.078, 15.666], [8.674, 2.214, 19.662], [7.79, 0.423, 21.322], [5.069, 7.434, 21.513], [6.273, 3.558, 18.024], [4.799, 2.158, 17.703], [-0.183, 7.436, 21.519], [3.954, 2.182, 21.8], [6.54, 7.427, 22.904], [7.36, 7.4, 14.336], [6.306, 0.777, 17.949], [1.29, 0.436, 22.909], [7.839, 5.671, 23.274], [9.205, 2.181, 21.803], [4.013, 2.343, 19.617], [5.393, 2.18, 23.328], [2.586, 9.188, 23.279], [2.628, 7.978, 11.543], [4.31, 9.13, 16.088], [7.873, 4.048, 19.158], [8.388, 8.078, 15.838], [5.093, 9.469, 17.866], [8.359, 7.166, 17.709], [5.574, 5.525, 16.052], [7.933, 0.288, 19.198], [2.541, 3.934, 21.315], [2.591, 5.686, 23.27], [2.588, 2.189, 23.277], [9.207, 5.68, 21.802], [8.681, 2.158, 15.345], [1.222, 1.269, 15.592], [0.875, 7.372, 19.041], [9.203, 9.183, 21.806], [6.539, 0.426, 22.906], [6.508, 9.26, 19.465], [5.397, 5.68, 23.325], [3.958, 5.683, 21.797], [8.906, 4.428, 17.486], [-0.181, 3.931, 21.517], [1.251, 2.036, 18.914], [3.565, 5.544, 19.559], [1.295, 3.934, 22.904], [3.953, 9.184, 21.804], [5.392, 9.179, 23.332], [2.54, 0.44, 21.322], [8.516, 6.193, 9.783], [3.674, 6.068, 13.316], [4.91, 7.361, 14.803], [3.61, 0.57, 17.473], [4.223, 9.667, 10.143], [5.157, 7.384, 18.23], [10.276, 3.531, 11.564], [9.009, 0.601, 17.555], [7.271, 8.699, 12.25], [1.173, -0.179, 19.255], [1.014, 4.621, 18.124], [6.892, 9.118, 16.678], [-0.138, 2.522, 16.91], [7.272, 3.986, 15.684], [10.228, 0.607, 13.975], [3.614, 3.788, 13.782]]}, "run_times": ["melt and quench of 2 cells with the learned potential PET-MAD, 64 runs (160 atoms): 2,275 to 6,032 s each on 4 vCPUs (AMD EPYC, Intel Xeon).", "r²SCAN relaxation, 125 runs (160 atoms): 146 to 963 s each on 16 vCPUs (AMD EPYC, Intel Xeon).", "HSE06 single point, 4 runs (160 atoms): 442 to 851 s each on 16 vCPUs (AMD EPYC, Intel Xeon)."]}